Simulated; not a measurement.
{"formula": "GeSi", "crystal": "ordered SiGe", "space_group": "F-43m", "property": "how much a point defect lowers the lattice thermal conductivity", "of": {"defect": "F on Ge's site", "site": "4a (0, 0, 0)", "charge": 1, "unpaired_electrons": 0, "masses_amu": {"F": 19.0, "Ge": 72.6}, "1e20_per_cm3_as_percent_of_the_atoms": 0.21}, "method": {"programs": "VASP 6.6.1, with our own scripts for the relaxations and force constants", "steps": ["The defect's spin and starting structure were taken from a separate search of ours in VASP, among several structures. By that search's energies in r²SCAN, set against HSE06's band edges, this is its stable charge for Fermi levels from 0 to 0.19 eV above the valence-band top, in a gap of 1.09 eV.", "The aim was to relax it in r²SCAN in supercells of 64 and 216 sites, and in HSE06 and PBEsol in 64, in a uniform background charge, and to take its force constants from moving the nearby atoms by ±0.02 Å, for its scattering of phonons. The runs have a cutoff of 420 eV and one k-point, away from Γ, but for r²SCAN's relaxation in the small supercell, which has 4 symmetric ones."], "sites_in_the_supercells": {"small": 64, "large": 216}}, "no_result": "Its force constants in r²SCAN, in the small supercell, leave one distortion unstable, but relaxing along that gained under 1 meV. So either its well is too flat for these force constants to resolve, or the single k-point has softened it, and no harmonic scattering rates can be given.", "structure": {"host": {"cell_in_Å": {"r²SCAN": {"a": 5.553}, "HSE06": {"a": 5.546}, "PBEsol": {"a": 5.56}}, "sites_in_r²SCAN": [["Ge", "4a", 0.0, 0.0, 0.0], ["Si", "4c", 0.25, 0.25, 0.25]], "starting_structure": "a calculated one from the Materials Project"}}, "notes": ["VASP prints its BRMIX warning once in a charged cell's first, rough run, since that starts from neutral atoms' density. That one is harmless."], "run_times": ["r²SCAN relaxation in VASP, 2 runs (64 atoms): 485 to 709 s each on 32 vCPUs (AMD EPYC, Intel Xeon).", "r²SCAN relaxation in VASP, 2 runs (64 atoms): 53 to 74 s each on 16 vCPUs (AMD EPYC, Intel Xeon).", "r²SCAN force constants in VASP, 2 runs (64 atoms): 1,178 to 1,928 s each on 16 vCPUs (AMD EPYC, Intel Xeon).", "the change in the force constants, and the supercell's stability, 2 runs: 1 to 2 s each on 4 vCPUs (AMD EPYC, Intel Xeon)."]}